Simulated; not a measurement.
{"property": "the formation energy and dipole of a step, from a vicinal face", "crystal": "bcc Ta", "terrace": "(110)", "step": "the step along [1-10]", "vicinal_face": "(9 9 -2)", "PBEsol_sizes_ang": {"terraces' width": 14.77, "step's period": 4.64, "step's height": 2.32}, "series": ["The step along [1-10] on Ta(110), by the terraces' width", "The step along [1-10] between (110) terraces, on the (9 9 -2) faces of bcc crystals, by the crystal"], "method": "Plane-wave PAW DFT in VASP 6.6.1, in r²SCAN+rVV10, PBEsol, RPBE and LDA, with the dataset Ta_pv (made for PBE), a cutoff of 400 eV and 0.3 eV of first-order Methfessel–Paxton smearing, from which the energies are extrapolated to none. In rVV10, b is 11.95. PBEsol relaxed the atoms, keeping their symmetry, until no force passed 0.004 eV/Å, with rough real-space projectors and 12 k-points in the whole zone. Each method's energy is a single point on that structure, stretched to the method's own bulk lattice, on 64 k-points in PBEsol and as dense a mesh in the others. Each slab's energy includes a small correction for the truncation of its Ewald sum. The runs have no spin. There is no spin–orbit, zero-point or thermal term. No reconstruction was tried, though some real faces and edges have one.", "definitions": "A vicinal face is a regular staircase of terraces and steps, each one layer high. The step's energy is the face's energy less that of its terraces, for each period or length of step, so it includes the steps' interaction at this spacing. The terraces' part is read from a straight line through the energies of relaxed flat slabs of 3 to 11 layers, whose single points have 1392 k-points, at as many Ta atoms for the area projected on the terrace. That fit, and the mean that gives the terrace's work function, weight the thicker slabs more. The dipole is the fall in the work function from the flat terrace's, times the face's area for each period of step and the vacuum's permittivity, and is positive with its positive end outward. Each slab was cut from the bulk crystal with a centre of inversion, so that its two faces are alike, and no atom is held. Lengths are in Å, and atoms are listed from the outermost in. Neighbours are those within 3.41 Å as cut. An atom's move and the mean change in its distances to them are from the slab as cut. Its d centre is the mean energy of its filled d states, relative to the Fermi level.", "known_errors": "This method missed our check against 13 measured step energies, some of which are free energies at high temperature. r²SCAN+rVV10's median error was 17% (PBEsol 11%, LDA 14%, RPBE 41%), within our mark of 20%, but only 61% of clearly different pairs came in the right order, where we asked for 80%. Its eight values on Cu, Ag, Pt and Pb were all within 20%, and two on TiN(100) within 31%. On Nb(110) it was five times the measured value, whose surface probably held oxygen. Its dipoles were 28% under the measured one on Cu(111), and 76% under on Pt(111). In PBEsol tests, steps' energies on Cu(111), Cu(100), Ru(0001), Mo(110) and Ir(111) stayed within ±1.5% in slabs 16 to 24 Å thick. Al's were up to 17% higher at 18 Å than at 24 Å with a denser k-mesh and wider smearing, and their dipoles were up to 3.5 times as large, or of the other sign. From 24 to 36 Å, four of Al's then stayed within ±3%, though their dipoles still moved by 10 to 28%. One on Ir(110) varied by ±9% from 18 to 30 Å, one on Pb(100) by ±10% from 18 to 24 Å, and one on Pb(111) by ±13% from 18 to 36 Å. On wide terraces of Cu and Ag, a k-mesh 1.7 times as dense each way moved them by 1 to 3%. Relaxing in each method moved those on Cu, Ru, Mo and TiN(100) by at most 0.5%. None of 13 steps found a lower structure when shaken in a cell twice as long.", "step_energy_meV_per_period": {"r²SCAN+rVV10": 952, "PBEsol": 916, "RPBE": 798, "LDA": 928}, "step_energy_meV_per_ang": {"r²SCAN+rVV10": 203.9, "PBEsol": 197.4, "RPBE": 168.9, "LDA": 201.4}, "agreement": "The methods agree on its sign, and their range is 17% of their mean.", "changes_in_PBEsol's_energy_per_period_in_numerical_checks": {"a slab about 13 Å thick in place of 18": "+53 meV (6%)", "a k-mesh about 1.25 times as coarse each way": "+2 meV (0%)", "the two flat slabs of the nearest thicknesses in place of the line through all": "+21 meV (2%)"}, "trial_with_spin": "In r²SCAN+rVV10, on the relaxation's k-mesh and begun with 1 μB on each transition-metal atom, the thinner slab kept up to 0.29 μB on an atom, and changed in energy by -3 meV for each period of step, with its terrace and all that lies beneath.", "vicinal_face's_surface_energy_J_per_m2": {"r²SCAN+rVV10": 2.994, "PBEsol": 2.771, "RPBE": 2.374, "LDA": 2.832}, "vicinal_face's_work_function_eV": {"r²SCAN+rVV10": 4.58, "PBEsol": 4.52, "RPBE": 4.29, "LDA": 4.69}, "step_dipole_debye_per_period": {"r²SCAN+rVV10": 0.703, "PBEsol": 0.599, "RPBE": 0.636, "LDA": 0.541}, "change_in_PBEsol's_dipole_on_the_thinner_slab": "+0.007 debye (1%)", "in_PBEsol": {"missing_neighbours_per_period_beyond_the_terraces'": 4.0, "estimate_from_the_terrace's_energy_and_square_roots_of_neighbour_counts_meV_per_period": 1405, "fall_in_the_step's_energy_by_relaxation_meV_per_period": 392, "slab": {"face": "(9 9 -2)", "atoms": {"Ta": 70}, "thickness_in_the_terrace's_layers": 7.8, "cell_ang": [[4.642, 0.0, 0.0], [0.0, 14.952, 0.0], [0.0, 0.0, 29.6]], "upper_face's_atoms_that_lack_neighbours": ["Ta at 1.16 10.97 23.29; 7 neighbours; moved by +0.00 -0.11 -0.30; bonds -4.6%; d centre -1.44 eV", "Ta at 3.48 9.36 23.20; 9 neighbours; moved by +0.00 -0.10 -0.14; bonds -2.0%; d centre -1.55 eV", "Ta at 1.16 7.87 22.96; 10 neighbours; moved by +0.00 +0.04 -0.12; bonds -1.5%; d centre -1.59 eV", "Ta at 3.48 6.20 22.67; 10 neighbours; moved by +0.00 -0.02 -0.16; bonds -1.4%; d centre -1.56 eV", "Ta at 1.16 4.59 22.44; 10 neighbours; moved by +0.00 +0.00 -0.13; bonds -1.1%; d centre -1.53 eV", "Ta at 3.48 3.00 22.21; 10 neighbours; moved by +0.00 +0.02 -0.10; bonds -1.2%; d centre -1.54 eV", "Ta at 1.16 1.36 21.97; 10 neighbours; moved by +0.00 +0.01 -0.09; bonds -1.2%; d centre -1.54 eV", "Ta at 3.48 14.71 21.76; 10 neighbours; moved by +0.00 +0.03 -0.04; bonds -1.1%; d centre -1.52 eV", "Ta at 1.16 13.14 21.54; 11 neighbours; moved by +0.00 +0.08 -0.01; bonds -0.7%; d centre -1.60 eV", "Ta at 3.48 11.49 21.43; 13 neighbours; moved by +0.00 +0.05 +0.13; bonds -0.2%; d centre -1.77 eV"]}}, "terrace's_surface_energy_J_per_m2": {"r²SCAN+rVV10": 2.811, "PBEsol": 2.591, "RPBE": 2.223, "LDA": 2.647}, "terrace's_work_function_eV": {"r²SCAN+rVV10": 4.96, "PBEsol": 4.85, "RPBE": 4.62, "LDA": 4.99}, "bulk_lattices_ang": {"r²SCAN+rVV10": {"a": 3.303}, "PBEsol": {"a": 3.282}, "RPBE": {"a": 3.339}, "LDA": {"a": 3.259}}, "run_times": ["r²SCAN+rVV10 fit of a bulk lattice, in VASP (1 atoms): 131 s on 16 vCPUs (AMD EPYC).", "PBEsol fit of a bulk lattice, in VASP (1 atoms): 31 s on 16 vCPUs (AMD EPYC).", "RPBE fit of a bulk lattice, in VASP (1 atoms): 37 s on 16 vCPUs (AMD EPYC).", "LDA fit of a bulk lattice, in VASP (1 atoms): 33 s on 16 vCPUs (AMD EPYC).", "PBEsol relaxation of a slab, in VASP, 2 runs (50 to 70 atoms): 1,388 to 2,334 s each on 32 vCPUs (AMD EPYC, Intel Xeon).", "r²SCAN+rVV10 single point of a slab, in VASP, 3 runs (50 to 70 atoms): 262 to 6,982 s each on 32 vCPUs (AMD EPYC).", "PBEsol relaxation of a slab, in VASP, 9 runs (3 to 11 atoms): 57 to 1,126 s each on 16 vCPUs (AMD EPYC, Intel Xeon).", "r²SCAN+rVV10 single point of a slab, in VASP, 9 runs (3 to 11 atoms): 293 to 3,270 s each on 16 vCPUs (AMD EPYC).", "PBEsol single point of a slab, in VASP, 3 runs (50 to 70 atoms): 2,121 to 5,187 s each on 32 vCPUs (AMD EPYC).", "PBEsol single point of a slab, in VASP, 9 runs (3 to 11 atoms): 73 to 1,228 s each on 16 vCPUs (AMD EPYC, Intel Xeon).", "RPBE single point of a slab, in VASP (70 atoms): 3,486 s on 32 vCPUs (AMD EPYC).", "RPBE single point of a slab, in VASP, 9 runs (3 to 11 atoms): 98 to 1,059 s each on 16 vCPUs (AMD EPYC, Intel Xeon).", "LDA single point of a slab, in VASP (70 atoms): 8,325 s on 32 vCPUs (Intel Xeon).", "LDA single point of a slab, in VASP, 9 runs (3 to 11 atoms): 97 to 826 s each on 16 vCPUs (AMD EPYC)."]}